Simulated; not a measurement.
{"material": "amorphous Sn₇₁Al₂₉ oxide", "nominal_atomic_percent": {"Al": 10.16, "O": 64.97, "Sn": 24.87}, "how_its_cells_were_made": "The learned potential PET-MAD-S 1.6 cooled 6 melts of about 99 atoms (starting temperature 3300 to 4000 K) at 73 to 260 K/ps, with its pressure corrected to DFT's, to 45% of their starting temperature, and then to 300 K in a few ps. VASP, in r²SCAN+rVV10 without spin, then relaxed each glass's atoms and volume at 0 K. Springs kept the hot anions from pairing. So fast a quench leaves more disorder than a real glass has, and the composition may really crystallise or unmix.", "cell": "Number 5 of 6. One cell's values scatter about the glass's.", "atoms_in_the_cell": {"Al": 10, "O": 65, "Sn": 25}, "structure": {"method": "A learned potential's quench, last relaxed in r²SCAN+rVV10 by our DFT code.", "cubic_cell_side_angstrom": 10.52, "positions_angstrom": {"Al": [[6.71, 0.94, 0.61], [3.9, 2.89, 10.45], [9.77, 0.92, 0.41], [1.36, 7.84, 3.36], [5.02, 9.81, 6.07], [1.41, 6.3, 9.23], [9.17, 6.97, 3.22], [10.21, 10.33, 8.02], [3.9, 7.39, 8.4], [0.9, 8.17, 6.66]], "O": [[10.33, 6.45, 6.46], [4.86, 6.76, 4.24], [7.83, 7.55, 7.45], [2.19, 2.86, 0.51], [9.86, 9.15, 6.6], [3.61, 10.26, 4.82], [0.06, 1.46, 1.95], [7.17, 5.22, 6.17], [3.05, 4.28, 2.69], [6.65, 9.81, 7.1], [0.45, 3.36, 4.45], [3.09, 6.74, 9.96], [9.54, 9.89, 1.25], [3.68, 9.0, 9.26], [10.17, 8.46, 3.51], [5.62, 7.14, 9.05], [4.08, 5.79, 7.42], [1.77, 4.51, 8.39], [9.33, 3.83, 7.07], [7.48, 7.77, 0.08], [1.68, 9.59, 2.71], [1.27, 5.34, 0.33], [2.43, 7.3, 2.01], [4.14, 0.39, 7.25], [6.25, 4.17, 3.59], [1.96, 7.25, 7.76], [4.81, 4.13, 5.63], [9.95, 6.28, 9.21], [3.33, 2.36, 8.81], [2.33, 5.16, 5.5], [4.97, 1.42, 2.74], [8.19, 1.46, 10.25], [0.51, 6.24, 3.43], [4.32, 9.03, 1.87], [9.13, 1.17, 7.39], [4.56, 4.48, 0.02], [5.23, 1.79, 0.02], [1.09, 2.12, 7.17], [8.27, 7.36, 4.9], [6.82, 10.12, 1.86], [0.33, 0.85, 9.52], [6.19, 9.51, 4.67], [3.06, 2.47, 5.69], [0.95, 8.19, 10.12], [4.39, 8.25, 6.76], [9.6, 6.81, 1.43], [10.03, 3.91, 2.0], [7.51, 1.9, 2.16], [9.94, 3.35, 9.77], [1.89, 7.9, 5.11], [2.99, 0.21, 0.52], [7.61, 4.81, 8.96], [8.71, 5.27, 3.85], [7.34, 7.15, 2.73], [7.75, 4.7, 0.97], [1.41, 9.88, 7.39], [6.6, 2.55, 7.76], [8.3, 2.68, 4.76], [8.57, 0.02, 4.32], [9.0, 9.44, 9.1], [0.57, 0.7, 4.93], [6.1, 10.15, 9.87], [5.2, 6.51, 1.27], [2.55, 1.84, 3.28], [5.78, 1.72, 5.07]], "Sn": [[4.27, 0.37, 9.26], [2.34, 0.66, 6.16], [1.25, 2.67, 9.14], [3.43, 0.11, 2.74], [6.14, 8.26, 1.68], [9.99, 2.18, 5.83], [2.68, 8.7, 0.47], [6.97, 8.71, 8.79], [8.34, 2.72, 8.63], [10.31, 10.39, 3.2], [6.76, 0.66, 3.63], [6.3, 5.65, 10.3], [8.09, 3.68, 2.79], [3.54, 6.8, 5.69], [3.19, 4.02, 7.0], [6.67, 3.29, 5.94], [3.23, 5.66, 1.17], [6.71, 6.09, 4.38], [4.26, 2.94, 4.02], [8.03, 9.06, 5.79], [9.76, 5.08, 0.4], [0.37, 5.23, 5.04], [8.69, 5.8, 7.49], [9.56, 8.26, 0.09], [1.29, 3.07, 2.39]]}}, "density": {"method": "The volume that VASP's r²SCAN+rVV10 gave after the learned potential's quench.", "known_error": "It was 4% from the measured density (root mean square) in 45 oxide glasses and dense films.", "g_per_cm3": 6.1}, "thermal_conductivity": {"method": "Calculated by the harmonic theory of Allen and Feldman, in r²SCAN+rVV10 without spin, by our plane-wave PAW DFT code. That relaxed the cell's atoms again at its volume, to 0.003 eV/Å, and found its force constants by perturbation theory, at 500 eV and Γ. They were interpolated to 4×4×4 wavevectors, with the long-ranged forces of the Born charges. A mode's diffusivity sums its couplings to the others by the heat flux, and we gave that sum's delta function a Gaussian's standard deviation of 1.2 meV, which is four spacings of the lower half of the modes. The modes have Bose–Einstein statistics, and the structure is frozen at every temperature. Anharmonicity, the long free paths of sound waves, any electrons' heat and a film's interfaces are left out.", "known_error": "It usually reads low, and it failed its check on films. For about 55 bulk oxide glasses at room temperature, it gave a median 0.8 of the measured value, and 0.65 to 1.1 for eight in ten. About a quarter of those were measured as diffusivities, which we multiplied by our own heat capacities. For 19 oxide and nitride films the median was 0.8 too, but that range was 0.5 to 1.6, and it predicted the changes between one laboratory's films no better than assuming none. In–Zn and In–Ga–Zn oxides read 0.45 to 0.75, and no oxide of Hf or Zr could be checked. Other temperatures are nearly unchecked, and the cold values can be much lower still, as Si₃N₄'s was at 100 K.", "at_300_k_w_per_m_k": 0.896, "along_x_y_and_z_at_300_k_w_per_m_k": [0.925, 0.897, 0.865], "by_temperature_w_per_m_k": {"100 K": 0.414, "150 K": 0.592, "200 K": 0.727, "250 K": 0.825, "300 K": 0.896, "400 K": 0.984, "500 K": 1.03, "600 K": 1.06}}, "dielectric_response": {"method": "Perturbation theory in r²SCAN+rVV10 by our DFT code, on a shifted 2×2×2 mesh, with the ions' part from the harmonic modes at Γ. One soft mode can dominate that part in a cell.", "known_error": "These weren't themselves checked against measurements. In 356 oxide cells both constants were a median 2% above those of a method in VASP, whose static constant erred by about 25% against measured oxides. That one was 1.6 to 1.8 times too high for five of nine films with much La or Zr, and only 0.4 to 0.6 of the four highest measured constants, those of Nb₂O₅, SrTa₂O₆, LaLuO₃ and a bismuth borate.", "electronic_dielectric_constant": 4.07, "static_dielectric_constant": 14.9, "mean_born_charges_e": {"Al": 3.08, "O": -2.05, "Sn": 4.11}}, "notes_on_the_results": {"remarks": ["1 of the 6 melts showed Bragg peaks at first, and ended amorphous only when cooled again, faster."]}, "run_times": ["r²SCAN+rVV10 relaxation, perturbation theory with a field and Allen–Feldman sums in our DFT code (100 atoms): 510 s on 16 vCPUs (AMD EPYC)."]}